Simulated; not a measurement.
{"formula": "ThOs4As12", "space_group": "Im-3", "property": "infrared spectrum", "method": {"name": "r²SCAN, from the harmonic vibrations at Γ and the Born charges", "program": "dft", "known_error": "In our tests of r²SCAN on 200 measured infrared and Raman lines of 41 crystals, half of the frequencies were within 1.6% and nine in ten within 7%, soft ones worst, but no intensity was compared with a measurement."}, "notes": ["By symmetry, the optical modes are 2Ag + 2Eg + 4Tg, seen in Raman spectra alone; 8Tu, seen in infrared spectra alone; and 2Au + 2Eu, seen in neither.", "Only a few kinds of bond are examined in naming a mode's motion, so it may also stretch others.", "The lines are at their harmonic, transverse frequencies. Stability away from Γ wasn't calculated. Intensities are areas, averaged over directions and for a mole of the formula as it's written. A relative one has the largest as 100, and is null where symmetry forbids the line. Only the main shares of the kinetic energy are given.", "The values leave out spin–orbit coupling."], "values": {"infrared_active_lines": 8, "strongest_line_cm-1": 192, "its_intensity_km_per_mol": 2766, "total_intensity_km_per_mol": 7458, "highest_polar_longitudinal_frequency_cm-1": 265, "lines": [{"frequency_cm-1": 41, "symmetry": "Tu", "relative_intensity": 37, "raman_active": false, "kinetic_energy": "Th 80%"}, {"frequency_cm-1": 114, "symmetry": "Au", "relative_intensity": null, "raman_active": false, "kinetic_energy": "Os 85%"}, {"frequency_cm-1": 133, "symmetry": "Tu", "relative_intensity": 0, "raman_active": false, "kinetic_energy": "As 63%, Os 32%"}, {"frequency_cm-1": 143, "symmetry": "Eu", "relative_intensity": null, "raman_active": false, "kinetic_energy": "Os 83%, As 17%"}, {"frequency_cm-1": 144, "symmetry": "Tg", "relative_intensity": null, "raman_active": true, "kinetic_energy": "As 100%"}, {"frequency_cm-1": 148, "symmetry": "Tu", "relative_intensity": 15, "raman_active": false, "kinetic_energy": "Os 57%, As 43%"}, {"frequency_cm-1": 172, "symmetry": "Tu", "relative_intensity": 9, "raman_active": false, "kinetic_energy": "Os 61%, As 38%"}, {"frequency_cm-1": 179, "symmetry": "Tg", "relative_intensity": null, "raman_active": true, "kinetic_energy": "As 100%"}, {"frequency_cm-1": 187, "symmetry": "Eg", "relative_intensity": null, "raman_active": true, "kinetic_energy": "As 100%", "motion": "stretches As–As"}, {"frequency_cm-1": 192, "symmetry": "Tu", "relative_intensity": 100, "raman_active": false, "kinetic_energy": "As 61%, Os 38%"}, {"frequency_cm-1": 219, "symmetry": "Ag", "relative_intensity": null, "raman_active": true, "kinetic_energy": "As 100%", "motion": "stretches As–As"}, {"frequency_cm-1": 228, "symmetry": "Tu", "relative_intensity": 43, "raman_active": false, "kinetic_energy": "As 80%, Os 19%", "motion": "stretches As–As and Os–As"}, {"frequency_cm-1": 241, "symmetry": "Tg", "relative_intensity": null, "raman_active": true, "kinetic_energy": "As 100%", "motion": "stretches Os–As"}, {"frequency_cm-1": 243, "symmetry": "Ag", "relative_intensity": null, "raman_active": true, "kinetic_energy": "As 100%", "motion": "stretches As–As"}, {"frequency_cm-1": 245, "symmetry": "Tu", "relative_intensity": 12, "raman_active": false, "kinetic_energy": "As 79%, Os 19%", "motion": "stretches As–As and Os–As"}, {"frequency_cm-1": 247, "symmetry": "Eg", "relative_intensity": null, "raman_active": true, "kinetic_energy": "As 100%", "motion": "stretches As–As"}, {"frequency_cm-1": 250, "symmetry": "Tu", "relative_intensity": 54, "raman_active": false, "kinetic_energy": "As 77%, Os 22%", "motion": "stretches Os–As"}, {"frequency_cm-1": 250, "symmetry": "Au", "relative_intensity": null, "raman_active": false, "kinetic_energy": "As 85%", "motion": "stretches Os–As"}, {"frequency_cm-1": 267, "symmetry": "Eu", "relative_intensity": null, "raman_active": false, "kinetic_energy": "As 83%, Os 17%", "motion": "stretches Os–As"}, {"frequency_cm-1": 283, "symmetry": "Tg", "relative_intensity": null, "raman_active": true, "kinetic_energy": "As 100%", "motion": "stretches Os–As"}]}, "structure": {"cell": {"a": 8.56}, "sites": [["Th", "2a", 0, 0, 0], ["Os", "8c", 0.25, 0.25, 0.25], ["As", "24g", 0, 0.1487, 0.347]], "relaxed_in": "r²SCAN", "starting_structure": "a calculated one from the Materials Project"}, "ground_state": {"method": "r²SCAN", "program": "dft", "energy_above_hull_meV_per_atom": 0, "magnetic_order": "none"}, "notes_on_the_results": {"notes": ["The Born charges, as means over directions and each element's atoms, are 7.01 for Th, −8.38 for Os and 2.21 for As. A line's dipole needn't follow from the mean Born charges, since their principal values run from 1.56 to 3.06 for As. A flat surface's strongest phonon polariton, at which the permittivity is −1, lies at 264 cm⁻¹, and most of its motion is that of lines of higher frequency than the one at 192 cm⁻¹.", "The remaining notes are on the crystal's structure and ground state.", "At its size, the gap in r²SCAN is typically 20 to 40% too narrow, by our tests, and can be under half the real one."]}, "run_times": {"this_property": ["r²SCAN DFPT Γ-point phonons, permittivity and Born charges with their ground state (17 atoms, 5×5×5 k-mesh, further k-points of its own for the field's response): 1.7 min on 16 vCPUs (AMD EPYC)."]}}